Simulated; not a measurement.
{"title": "Br• taking H from (*Si)₂(*SiH)SiH, on Si(100)-(2×1), with one H on each dimer atom", "sort": "abstraction by a radical", "process": "chemical etching, by neutral molecules or atoms in a vacuum, with no ions, light or solvent", "equation": "(*Si)₂(*SiH)SiH + Br(g) → (*Si)₂(*SiH)Si• + HBr(g)", "notation": "A star marks an atom that is bound to the rest of the solid, a dot a dangling bond, and (g) one molecule or atom in the gas.", "surface": "Si(100)-(2×1), with one H on each dimer atom.", "molecules": ["Br, bromine atom"], "series": [{"series": "A radical takes an atom from the surface (the surface: Si(100)-(2×1), with one H on each dimer atom; the site: 1; the bond: to H; the atom's end groups: H; the atom's bonds to the solid: 3)", "what_changes": "the etchant", "here": "Br"}, {"series": "A radical takes an atom from the surface (the etchant: Br; the atom's end groups: H; the atom's bonds to the solid: 3; the kind of bond: an end group's)", "what_changes": "the surface and its site", "here": "Si(100)-(2×1), with one H on each dimer atom; site 1; (*Si)₂(*SiH)SiH; bond to H"}], "method": {"slab": "The slab was cut from the bulk crystal, with 7 atomic layers and an H-capped back. The lowest 2 layers and their H are held. For this record DFT relaxed all but the 32 held atoms of the slab's 80 (Si₅₆H₂₄), in a periodic cell of 10.87 by 10.87 Å at 90° (1.18 nm²) that is 25 Å high. The cell's sides and the held atoms' places were set beforehand, with our DFT code, another plane-wave PAW code.", "dft": "Plane-wave PAW DFT in VASP 6.6.1, with a cutoff of 500 eV, a 2×2 mesh of k-points shifted from Γ by 0.5 and 0.5 of a step, Gaussian smearing of 0.01 eV and a dipole correction. Each gas is one molecule in a box, at the same cutoff. The PAW datasets are VASP's Br_GW, H_GW and Si, whose projectors are applied in real space on slabs. Structures were converged on r²SCAN+rVV10's own forces, to 0.03 eV/Å unless a doubt says otherwise, by our optimiser, in which a learned potential only chooses the next point. Each energy is then a single point from a fresh start, with its total moment held at a whole number. Where a closed shell on a slab had orbitals that polarise easily, or a narrow gap, a start with opposed moments was tried too, and a triplet if that won, if the gap was narrow or, in r²SCAN+rVV10, if one atom had filled and empty levels close together. A molecule with a small gap was tried at other total moments. Other methods began from r²SCAN+rVV10's moments, and on a slab kept an open shell's total. The lowest state is given, and that search can miss a lower one. The values in HSE06-D3(BJ), rev-vdW-DF2 and RPBE are such single points on r²SCAN+rVV10's structures, and not those methods' own minima or saddles. RPBE has no dispersion term, so can put a state that dispersion binds, as it does a large adsorbed molecule, far too high. Short launches in RPBE start each run, seed its spins, and print the charges of r²SCAN+rVV10's orbitals, which they then hold still. Their energies and forces, of which VASP can warn, aren't used. HSE06's exact exchange is on VASP's coarser grid (PRECFOCK = Fast), which by an estimate puts about 1% of such cases off by 0.02 to 0.05 eV, or over 10% of a small value.", "search": "Paths were searched with the potential PET-MAD (PET-MAD-S 1.6, learned from r²SCAN without spin), with D3(BJ) added. From 1 choice of reacting atoms it relaxed 97 poses with the bonds half made, tried to climb from 8 of them to saddles, and drove the bonds from 10 other starts, and found 12 paths, repeats included. 4 of the lowest paths were then tried in DFT. The record gives one that runs downhill from the gas if there is one, and otherwise the lowest, preferring those without side reactions. Each saddle has a negative curvature in DFT, and was followed down on both sides. A lower path, or another reaction altogether, may exist. Any barrier between the gas and the path's start wasn't searched for in DFT. Beside those counts, a second search from 22 new starts, with another learned potential, offered DFT one further path. The lowest product was also sought by a second search, from new starts.", "clusters": "A value “on a cluster” is the slab's in HSE06-D3(BJ), plus the named method's less HSE06-D3(BJ)'s on H20BrSi13, which is cut from each structure around the reacting atoms, with H on its 16 cut bonds. A gas is its own cluster. Those runs are PySCF's, all-electron and scalar-relativistic (X2C), with density fitting and no counterpoise correction. The functionals are in x2c-TZVPPall with added diffuse functions, and the VV10 and rVV10 terms are evaluated on densities that were converged without them. Whatever the cluster leaves out, such as most of a molecule's binding by dispersion, stays the hybrid's. As a test of the cut, the change from r²SCAN+rVV10 to HSE06-D3(BJ) in the reaction energy differs by 0.05 eV between cluster and slab, or 10% of that value. In six steps of deposition, ωB97M-V's values on a cluster lay a mean 0.07 eV (6%) from its values on the whole slab in our DFT code, mostly binding more, and 0.19 eV (25%) for one adsorption.", "zero_point_terms": "They are harmonic, from the vibrations of 7 atoms at and around the reacting bonds, with all the others held. DFT's are from central differences of 0.03 Å, which soften the turning of an X–H, so that a free H₂'s or HF's reads up to about 200i cm⁻¹. "}, "known_errors": ["For five abstractions of H from silanes and germane by H or Br atoms in the gas, whose measured activation energies are 0.03 to 0.22 eV, r²SCAN+rVV10 and HSE06-D3(BJ) gave no barrier, and CCSD(T) on r²SCAN+rVV10's paths was 67% too low, so all missed our mark. These checks, and any counts of repeated searches, are from calculations in our DFT code, another code. The quickest 26 of 28 steps that were searched afresh in both codes had the same sort of outcome, though in one a search found only a part of the path. Their r²SCAN+rVV10 barriers and other energies differed by a mean 0.018 eV (under 2%), and by at most 0.05 eV but for two reaction energies (0.13 and 0.28 eV), whose searches probably found different products. The other 2 weren't compared.", "In a random 44 steps with a whole barrier, a harder search from another seed moved that by a mean 0.04 eV (3%), and lowered no highest saddle by over 0.05 eV, but in two it found only a barrier 0.3 or 0.5 eV (5 or 48%) higher. Of eight with a partial or stray path, it lowered one by 1.05 eV (75% of those barriers' mean). Of 11 with no barrier, it gave a saddle in one. ", "Energies are electronic ones, extrapolated to no smearing, with no zero-point, thermal or entropy terms and no spin–orbit coupling. They hold for this slab and coverage, and the slab's size wasn't varied for this case."], "doubts": ["Semilocal DFT spreads an unpaired electron too widely, which usually lowers a radical's barriers, and can remove them.", "Spin–orbit coupling is left out. It lowers a free halogen atom more than a bound one, so energies from the gas are too low, slightly for Cl and most for I.", "This is the flat monohydride, whereas a wafer that was last cleaned in HF is rougher and richer in H.", "Some of these results are doubtful; see the notes after them."], "reacting_bonds": {"mechanism_searched": "The radical takes H from Si, and leaves with it.", "site_and_mechanism": "directly", "bonds_to_form": ["Br81–H73"], "bonds_to_break": ["Si49–H73"]}, "outcome": "One saddle was found on the path. The step's largest rise is from the path's end to the products apart. The path's end is barely a minimum, and would hardly last.", "values": [{"quantity": "barrier", "definition": "The energy of the saddle less that of the path's start.", "eV": {"r²SCAN+rVV10": 0.0, "HSE06-D3(BJ)": -0.02, "rev-vdW-DF2": 0.0, "RPBE": 0.02, "ωB97M-V on a cluster": -0.01}, "agreement": "The slab's 3 methods with dispersion span 0.02 eV.", "zero_point_term_to_add_eV": {"r²SCAN+rVV10": 0.01}}, {"quantity": "saddle's energy from the gas", "definition": "The energy of the saddle less that of the reactants apart. It's negative where the saddle lies below the gas's level.", "eV": {"r²SCAN+rVV10": -0.81, "HSE06-D3(BJ)": -0.84, "rev-vdW-DF2": -0.87, "RPBE": -0.58, "ωB97M-V on a cluster": -0.43}, "agreement": "The slab's 3 methods with dispersion agree on the sign, and span 0.06 eV, or 7% of r²SCAN+rVV10's value. RPBE, without dispersion, has the same sign as r²SCAN+rVV10.", "zero_point_term_to_add_eV": {"r²SCAN+rVV10": -0.07}}, {"quantity": "reverse barrier", "definition": "The energy of the saddle less that of the path's end.", "eV": {"r²SCAN+rVV10": 0.0, "HSE06-D3(BJ)": 0.01, "rev-vdW-DF2": 0.0, "RPBE": -0.01, "ωB97M-V on a cluster": 0.01}, "agreement": "The slab's 3 methods with dispersion span 0.01 eV.", "zero_point_term_to_add_eV": {"r²SCAN+rVV10": 0.0}}, {"quantity": "largest rise", "definition": "Each method's own largest rise from one state to a later one, between the reactants and the products, among the states that it calculated. In r²SCAN+rVV10 it's from the path's end to the products apart.", "eV": {"r²SCAN+rVV10": 0.3, "HSE06-D3(BJ)": 0.34, "rev-vdW-DF2": 0.36, "RPBE": 0.08, "ωB97M-V on a cluster": 0.16}, "agreement": "The slab's 3 methods with dispersion span 0.06 eV, or 20% of r²SCAN+rVV10's value.", "zero_point_term_to_add_eV": {"r²SCAN+rVV10": 0.02}}, {"quantity": "reaction energy", "definition": "The energy of the products apart less that of the reactants apart. It's negative where the step releases energy. The surface after was relaxed from this path's end, and may not be in its lowest form.", "eV": {"r²SCAN+rVV10": -0.51, "HSE06-D3(BJ)": -0.51, "rev-vdW-DF2": -0.52, "RPBE": -0.52, "ωB97M-V on a cluster": -0.27}, "agreement": "The slab's 3 methods with dispersion agree on the sign, and span 0.01 eV, or 2% of r²SCAN+rVV10's value. RPBE, without dispersion, has the same sign as r²SCAN+rVV10.", "zero_point_term_to_add_eV": {"r²SCAN+rVV10": -0.05}}, {"quantity": "reaction energy before anything leaves", "definition": "The energy of the path's end less that of the reactants apart.", "eV": {"r²SCAN+rVV10": -0.81, "HSE06-D3(BJ)": -0.85, "rev-vdW-DF2": -0.87, "RPBE": -0.57, "ωB97M-V on a cluster": -0.44}, "agreement": "The slab's 3 methods with dispersion agree on the sign, and span 0.06 eV, or 7% of r²SCAN+rVV10's value. RPBE, without dispersion, has the same sign as r²SCAN+rVV10.", "zero_point_term_to_add_eV": {"r²SCAN+rVV10": -0.07}}, {"quantity": "desorption energy of what leaves", "definition": "The energy of the products apart less that of the path's end. It includes the surface's relaxation afterwards, and no barrier to it was searched for.", "eV": {"r²SCAN+rVV10": 0.3, "HSE06-D3(BJ)": 0.34, "rev-vdW-DF2": 0.35, "RPBE": 0.05, "ωB97M-V on a cluster": 0.16}, "agreement": "The slab's 3 methods with dispersion agree on the sign, and span 0.05 eV, or 17% of r²SCAN+rVV10's value. RPBE, without dispersion, has the same sign as r²SCAN+rVV10.", "zero_point_term_to_add_eV": {"r²SCAN+rVV10": 0.02}}], "notes": ["A separate search over sites and conformers found no product of this equation alone that lies more than 0.05 eV below this path's.", "No rate is given, since the barrier or the vibrations that were calculated don't support one."], "states": {"about": "All of these are r²SCAN+rVV10's, unless a key names another method. An atom's number is its place in the cell, and a bonded neighbour is any atom within about 1.3 times the sum of the covalent radii, which at a saddle can be a mere contact. Energies count from the surface before the step, with any arriving gas far away. An imaginary wavenumber is from DFT's curvature along a direction that the optimiser's model gave, so its size is roughly a lower limit. Stiff vibrations are the harmonic ones above 1300 cm⁻¹, of the atoms around the reacting bonds alone. An atom's moment is that within its Voronoi cell. A slab's gap and edges are those of the whole thin slab at its k-points, surface states and underside included, so they aren't the material's own. Those points omit Γ, so they can overstate even the slab's gap, and serve only to compare states. Where a molecule has no bound empty level, its LUMO is a state of its box. The dipole is the whole cell's, and is positive where its positive end is on top. Bader's charges are left out where their basins were doubtful, and on a slab with covalent bonds between like atoms, where their signs can mislead. Hirshfeld's are on another scale, and are usually several times smaller. ", "in_order": [{"state": "the surface before the step", "is": "a minimum", "lengths_Å": {"Si49–H73": 1.49}, "stiff_vibrations_per_cm": [2152, 2159], "bonded_neighbours_Å": {"Si49": "H73 1.49, Si41 2.35, Si48 2.36, Si52 2.41", "H73": "Si49 1.49"}, "hirshfeld_charges_e": {"Si49": 0.07, "H73": -0.07}, "gap_eV": {"r²SCAN+rVV10": 1.69, "HSE06-D3(BJ)": 2.12}, "band_edges_from_the_vacuum_eV": {"r²SCAN+rVV10": {"highest_filled": -5.26, "lowest_empty": -3.56}, "HSE06-D3(BJ)": {"highest_filled": -5.5, "lowest_empty": -3.38}}, "dipole_e_Å": 0.04}, {"state": "the arriving gas", "is": "an atom of Br", "bonded_neighbours_Å": {"Br81": "none"}, "hirshfeld_charges_e": {"Br81": 0.0}, "moments_muB": {"molecule": 1.0, "Br81": 1.0}}, {"state": "the path's start", "is": "a minimum", "energy_eV": -0.81, "lengths_Å": {"Br81–H73": 1.56, "Si49–H73": 1.89}, "stiff_vibrations_per_cm": [2167], "bonded_neighbours_Å": {"Si49": "H73 1.89, Si41 2.34, Si48 2.34, Si52 2.40", "H73": "Br81 1.56, Si49 1.89", "Br81": "H73 1.56"}, "hirshfeld_charges_e": {"Si49": 0.05, "H73": -0.01, "Br81": -0.12}, "moments_muB": {"cell": 1.0, "Si49": 0.31, "Br81": 0.23, "H73": 0.18}, "gap_eV": {"r²SCAN+rVV10": 0.86, "HSE06-D3(BJ)": 1.26}, "dipole_e_Å": -0.27}, {"state": "the saddle", "is": "a saddle", "energy_eV": -0.81, "lengths_Å": {"Br81–H73": 1.54, "Si49–H73": 1.93}, "angles_deg": {"Si49–H73–Br81": 168}, "stiff_vibrations_per_cm": [1306, 2167], "bonded_neighbours_Å": {"Si49": "Si41 2.34, Si48 2.34, Si52 2.40", "H73": "Br81 1.54", "Br81": "H73 1.54"}, "hirshfeld_charges_e": {"Si49": 0.05, "H73": -0.01, "Br81": -0.11}, "moments_muB": {"cell": 1.0, "Si49": 0.33, "Br81": 0.21, "H73": 0.18}, "gap_eV": {"r²SCAN+rVV10": 0.88, "HSE06-D3(BJ)": 1.27}, "dipole_e_Å": -0.24}, {"state": "the path's end", "is": "a minimum", "energy_eV": -0.81, "lengths_Å": {"Br81–H73": 1.53, "Si49–H73": 1.96}, "stiff_vibrations_per_cm": [1379, 2167], "bonded_neighbours_Å": {"Si49": "Si41 2.34, Si48 2.34, Si52 2.40", "H73": "Br81 1.53", "Br81": "H73 1.53"}, "hirshfeld_charges_e": {"Si49": 0.05, "H73": -0.01, "Br81": -0.11}, "moments_muB": {"cell": 1.0, "Si49": 0.34, "Br81": 0.19, "H73": 0.18}, "gap_eV": {"r²SCAN+rVV10": 0.89, "HSE06-D3(BJ)": 1.27}, "dipole_e_Å": -0.23}, {"state": "the surface after the step", "is": "a minimum", "stiff_vibrations_per_cm": [2159], "bonded_neighbours_Å": {"Si49": "Si48 2.34, Si41 2.34, Si52 2.40"}, "hirshfeld_charges_e": {"Si49": 0.01}, "moments_muB": {"cell": 1.0, "Si49": 0.67}, "gap_eV": {"r²SCAN+rVV10": 1.12, "HSE06-D3(BJ)": 1.47}, "band_edges_from_the_vacuum_eV": {"r²SCAN+rVV10": {"highest_filled": -5.1, "lowest_empty": -3.97}, "HSE06-D3(BJ)": {"highest_filled": -5.29, "lowest_empty": -3.82}}, "dipole_e_Å": 0.03}, {"state": "the leaving gas", "is": "a molecule of HBr", "lengths_Å": {"Br81–H73": 1.42}, "stiff_vibrations_per_cm": [2647], "bonded_neighbours_Å": {"H73": "Br81 1.42", "Br81": "H73 1.42"}, "hirshfeld_charges_e": {"H73": 0.09, "Br81": -0.09}, "homo_lumo_gap_eV": {"r²SCAN+rVV10": 6.78, "HSE06-D3(BJ)": 7.31}}]}, "structures": {"about": "Positions in Å of the reacting groups and the atoms that hold them, with the vacuum along +z. The minima and saddles are r²SCAN+rVV10's. The slab is periodic in its plane, so two bonded atoms may be printed a cell apart.", "the path's start": "Si41 4.16 6.74 13.70; Si48 1.41 3.99 13.71; Si49 3.26 4.90 14.82; Si52 4.95 3.21 14.93; H73 2.67 5.57 16.49; Br81 2.10 6.30 17.74", "the saddle": "Si41 4.16 6.74 13.70; Si48 1.41 3.99 13.72; Si49 3.26 4.90 14.83; Si52 4.95 3.21 14.93; H73 2.73 5.73 16.50; Br81 2.27 6.65 17.65", "the path's end": "Si41 4.17 6.74 13.70; Si48 1.41 3.99 13.72; Si49 3.26 4.90 14.83; Si52 4.95 3.21 14.93; H73 2.78 5.80 16.51; Br81 2.44 6.79 17.63"}, "notes_on_the_results": {"doubts": ["Off the path, the search met a minimum at -1.22 eV in r²SCAN+rVV10, in which bonds have already changed (Si48–Br81 formed). So there may be an easier way, and no value counts from it.", "One of the potential's lowest adsorbed complexes reacted as DFT relaxed it, by this step or another, so there may be a way with no barrier.", "At the saddle none of the step's own bonds is clearly forming or breaking: each is either well beyond a bond's length or little changed by the unstable mode, in which Br81 moves most. So it's either a very loose saddle or that of another motion on the way, such as a group's turning. Values that rest on it are this path's, and a better path may lie lower."]}, "run_times": ["search for the step's paths with the learned potential PET-MAD and D3(BJ) (81 atoms): 1,211 s on 16 vCPUs (AMD EPYC).", "starts for a second search with the learned potential PET-MAD and D3(BJ) (81 atoms): 147 s on 8 vCPUs (AMD EPYC).", "searches for saddles and their ends with a learned potential, and not DFT (81 atoms): 7 s on one shared H100.", "single points on a second search's paths with the learned potential PET-MAD and D3(BJ) (81 atoms): 35 s on 4 vCPUs (AMD EPYC).", "search for the lowest product with the learned potential PET-MAD and D3(BJ) (81 atoms): 77 s on 16 vCPUs (AMD EPYC).", "first guesses at the step's saddles with the learned potential PET-MAD and D3(BJ) (81 atoms): 132 s on 16 vCPUs (Intel Xeon).", "relaxations with a learned potential, and not DFT (79 atoms): 6 s on one shared H100.", "checks of the proposed structures with the learned potential PET-MAD and D3(BJ) (81 atoms): 19 s on 8 vCPUs (AMD EPYC).", "single points of a molecule or a capped cluster in HSE06-D3(BJ), ωB97M-V, r²SCAN+rVV10, in a triple-zeta basis, in PySCF, 6 runs (32 to 34 atoms): 377 to 1,825 s each on 16 vCPUs (AMD EPYC, Intel Xeon).", "single points of a molecule or a capped cluster in HSE06-D3(BJ), ωB97M-V, r²SCAN+rVV10, in a triple-zeta basis, in PySCF, 2 runs (1 to 2 atoms): 9 to 17 s each on 8 vCPUs (AMD EPYC, Intel Xeon)."]}